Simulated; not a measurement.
{"material": "amorphous Al₀.₇Sc₀.₃O₁.₂₉N₀.₁₄ on GaN", "family": "amorphous insulators on GaN and silicon carbide", "design": {"channel": "GaN", "host": "Al", "guest": "Sc", "share": 0.3, "nitrogen": 0.1}, "what": "one cell of amorphous Al₀.₇Sc₀.₃O₁.₂₉N₀.₁₄", "formula": "Al34Sc15N7O63", "method": "Quenched from the melt with the learned potential PET-MAD, which also gave the vibrations, and relaxed with its cell in r²SCAN (our DFT code). The gap with vibrations is from one snapshot, so its difference from the gap at rest is noisy. A gap is at Γ. It passes over one filled level for every 20 anions, and up to as many empty ones that are spread over fewer than ten atoms. Our DFT code is version 0.2.0, and VASP is version 6.6.1, in our patched build r10. PET-MAD gives forces in two ways, as the gradient of its energy and by a quicker direct prediction, which needn't agree with it. This cell was quenched with the gradient, and the glasses in the method's own check against measurements with the direct forces. The optical permittivity is from r²SCAN in VASP.", "check_against_measurements": {"summary": "Barriers for holes were compared with 18 photoemission values from three groups, mostly of simple oxides on GaN. A change of insulator within one group's values was 0.63 eV off, against 1.03 eV for predicting no change, but among the metal oxides alone it was hardly better than predicting no change. Barriers for electrons failed the same check (1.6 eV off, no better than no change), and oxynitrides, the interface's own dipole and the other properties are unchecked.", "properties": {"barrier for holes": {"bar": "missed, with an error in a change of 0.63 eV, where 0.5 was allowed and predicting no change gives 1.03", "least_change_taken_as_resolved": "0.65 eV"}}, "failed": {"barrier for electrons": "an error in a change of 1.63 eV, against a bar of 0.50 and 1.60 for predicting no change"}}, "known_limit": "Against 12 measured cases on GaN and SiC, ten of this method's conduction edges were within about 0.8 eV, as often high as low. MgO's was about 3 eV too low, and that of an oxide of Al and Ti 1.5 eV too high. So a change in the barrier for electrons between insulators was no better than predicting none.", "caveats": ["By our own rule, a cell is partly crystallised if its cations' strongest Bragg peak is over half a perfect crystal's. Glassy ones have 0.15 to 0.4 of it, and some lie between.", "The hybrid's gaps of these glasses can miss those of real films by about 2 eV either way. Silica's is 9.9 eV against a measured 8.9 (Afanas'ev and Stesmans, 2000), and MgO's barriers on GaN are 2.3 eV for holes and 0.1 for electrons, against a measured 1.2 and 2.8 (Supardan and colleagues, 2019)."], "quench_ps": 13.8, "partly_crystallised": false, "density_g_cm3": 3.328, "optical_permittivity_zz": 3.429, "gap_ev": {"r2scan": 4.021, "hse06": 5.091, "dielectric_dependent_pbe0": 6.222, "dielectric_dependent_pbe0_with_vibrations": 5.939}, "cations": {"Al": {"anions_around": 4.412, "median_bond_angstrom": 1.817}, "Sc": {"anions_around": 6.2, "median_bond_angstrom": 2.144}}, "largest_force_left_ev_angstrom": 0.047, "structure_from_learned_potential": {"lattice_angstrom": [[11.067, 0.0, 0.0], [0.0, 11.067, 0.0], [0.0, 0.0, 11.067]], "sites_fractional": [["O", 0.4625, 0.9938, 0.8354], ["Al", 0.3981, 0.9395, 0.5336], ["O", 0.546, 0.5252, 0.1339], ["O", 0.3461, 0.6758, 0.8007], ["Al", 0.7007, 0.5685, 0.1111], ["O", 0.0694, 0.7481, 0.9642], ["Al", 0.8655, 0.1326, 0.5413], ["Sc", 0.0602, 0.1783, 0.9818], ["O", 0.8626, 0.2628, 0.4452], ["Al", 0.257, 0.3112, 0.7829], ["O", 0.8054, 0.5195, 0.4045], ["O", 0.4635, 0.3283, 0.6387], ["N", 0.6779, 0.7132, 0.2052], ["Sc", 0.6982, 0.3506, 0.3837], ["O", 0.0831, 0.9974, 0.0296], ["O", 0.0441, 0.4385, 0.291], ["O", 0.2677, 0.1052, 0.9686], ["O", 0.7184, 0.3618, 0.995], ["Al", 0.1042, 0.1263, 0.7087], ["Al", 0.9371, 0.6493, 0.9822], ["O", 0.501, 0.4705, 0.85], ["O", 0.4592, 0.0855, 0.5446], ["O", 0.6878, 0.6648, 0.521], ["O", 0.9752, 0.8115, 0.5526], ["O", 0.1038, 0.2544, 0.8179], ["Al", 0.9202, 0.5428, 0.2638], ["Sc", 0.5456, 0.3007, 0.9411], ["O", 0.2681, 0.5874, 0.9911], ["Al", 0.4788, 0.3953, 0.2047], ["Al", 0.3985, 0.9478, 0.2162], ["O", 0.0179, 0.168, 0.585], ["Al", 0.3501, 0.1059, 0.8284], ["O", 0.8759, 0.3318, 0.7689], ["Al", 0.5824, 0.8626, 0.3548], ["Al", 0.7504, 0.6777, 0.3665], ["O", 0.5152, 0.8376, 0.5024], ["O", 0.2703, 0.8553, 0.9017], ["Al", 0.2008, 0.708, 0.8841], ["O", 0.0605, 0.412, 0.5356], ["Sc", 0.0486, 0.7808, 0.1727], ["O", 0.9697, 0.5301, 0.8728], ["O", 0.1783, 0.6585, 0.2708], ["O", 0.6366, 0.1964, 0.454], ["Sc", 0.1961, 0.5037, 0.1356], ["O", 0.3279, 0.8812, 0.6617], ["Sc", 0.1355, 0.5452, 0.426], ["O", 0.4171, 0.9401, 0.061], ["Al", 0.8081, 0.1906, 0.8032], ["N", 0.7707, 0.6176, 0.9746], ["Al", 0.8027, 0.3189, 0.1179], ["Al", 0.0217, 0.2789, 0.4619], ["O", 0.5533, 0.7876, 0.7453], ["O", 0.6877, 0.5628, 0.7335], ["O", 0.2255, 0.8817, 0.1869], ["N", 0.0652, 0.1829, 0.3299], ["Al", 0.2466, 0.951, 0.0296], ["Al", 0.3683, 0.2145, 0.5782], ["O", 0.9986, 0.5943, 0.1254], ["O", 0.5345, 0.4407, 0.3627], ["O", 0.3875, 0.2578, 0.8561], ["O", 0.9173, 0.6983, 0.325], ["O", 0.3056, 0.0972, 0.2077], ["Al", 0.4981, 0.1555, 0.3822], ["Sc", 0.6221, 0.2219, 0.6283], ["O", 0.6517, 0.2334, 0.8091], ["N", 0.4347, 0.7818, 0.274], ["O", 0.0084, 0.9194, 0.296], ["Sc", 0.0221, 0.4327, 0.7261], ["Sc", 0.6902, 0.7397, 0.8625], ["O", 0.078, 0.9733, 0.7431], ["Al", 0.5624, 0.7186, 0.6013], ["Al", 0.4175, 0.5879, 0.9205], ["Al", 0.0661, 0.2956, 0.2123], ["N", 0.265, 0.1595, 0.6889], ["O", 0.3285, 0.4477, 0.2567], ["O", 0.9048, 0.1013, 0.8935], ["Sc", 0.2909, 0.5948, 0.6414], ["O", 0.7557, 0.9987, 0.1845], ["O", 0.9438, 0.2496, 0.1131], ["Al", 0.7495, 0.8513, 0.1193], ["Al", 0.513, 0.692, 0.1551], ["O", 0.5015, 0.7012, 0.9927], ["Al", 0.3847, 0.4126, 0.405], ["Sc", 0.1507, 0.853, 0.6127], ["O", 0.8952, 0.8192, 0.0665], ["O", 0.7411, 0.8386, 0.3899], ["O", 0.119, 0.7086, 0.726], ["Sc", 0.7893, 0.4708, 0.8597], ["O", 0.8687, 0.7863, 0.8015], ["N", 0.1707, 0.3116, 0.09], ["O", 0.776, 0.1171, 0.6644], ["O", 0.2161, 0.4561, 0.7411], ["O", 0.9122, 0.5716, 0.6385], ["O", 0.6759, 0.4001, 0.5826], ["O", 0.5853, 0.1261, 0.0348], ["O", 0.8687, 0.0184, 0.4396], ["Al", 0.4034, 0.8374, 0.7992], ["Al", 0.28, 0.7648, 0.343], ["Al", 0.3057, 0.2159, 0.0924], ["Al", 0.9025, 0.862, 0.4135], ["O", 0.2711, 0.9251, 0.4273], ["O", 0.7507, 0.2224, 0.2312], ["O", 0.2823, 0.4804, 0.4977], ["O", 0.3655, 0.2528, 0.425], ["N", 0.5313, 0.0123, 0.2978], ["O", 0.4712, 0.5869, 0.6126], ["O", 0.6659, 0.8832, 0.9815], ["Al", 0.5435, 0.9858, 0.9761], ["Al", 0.55, 0.4679, 0.6894], ["O", 0.5339, 0.2448, 0.2496], ["O", 0.4216, 0.3236, 0.073], ["Al", 0.7676, 0.5359, 0.577], ["Sc", 0.9697, 0.9198, 0.9053], ["Al", 0.6292, 0.1144, 0.1908], ["Al", 0.954, 0.7166, 0.6857], ["Sc", 0.8859, 0.0974, 0.2791], ["Sc", 0.1649, 0.0281, 0.3057], ["O", 0.7978, 0.4625, 0.1906], ["O", 0.2219, 0.7053, 0.4961]]}, "structure_after_r2scan": {"lattice_angstrom": [[11.175, 0.134, -0.105], [0.134, 10.781, 0.134], [-0.105, 0.134, 11.175]], "sites_fractional": [["O", 0.461, 0.9918, 0.8395], ["Al", 0.3972, 0.9378, 0.5351], ["O", 0.5508, 0.5235, 0.1311], ["O", 0.3452, 0.6733, 0.7991], ["Al", 0.7018, 0.5692, 0.1059], ["O", 0.0715, 0.7474, 0.9611], ["Al", 0.866, 0.1304, 0.5415], ["Sc", 0.0606, 0.1791, 0.9843], ["O", 0.8624, 0.2612, 0.4401], ["Al", 0.2548, 0.3135, 0.783], ["O", 0.8021, 0.5128, 0.4039], ["O", 0.4641, 0.3256, 0.6411], ["N", 0.6811, 0.7126, 0.2008], ["Sc", 0.6938, 0.3497, 0.3853], ["O", 0.0865, 0.9923, 0.0334], ["O", 0.0444, 0.4364, 0.297], ["O", 0.2648, 0.107, 0.9689], ["O", 0.7199, 0.3597, 0.9943], ["Al", 0.1042, 0.1305, 0.71], ["Al", 0.9384, 0.651, 0.9813], ["O", 0.5064, 0.4708, 0.8496], ["O", 0.4603, 0.0845, 0.5505], ["O", 0.6821, 0.6594, 0.5157], ["O", 0.9766, 0.8104, 0.5515], ["O", 0.1034, 0.2574, 0.8186], ["Al", 0.9224, 0.5426, 0.2597], ["Sc", 0.546, 0.2982, 0.9419], ["O", 0.271, 0.584, 0.9891], ["Al", 0.4778, 0.3973, 0.2026], ["Al", 0.401, 0.9505, 0.2206], ["O", 0.016, 0.1681, 0.5853], ["Al", 0.3468, 0.1052, 0.8308], ["O", 0.8749, 0.3337, 0.7672], ["Al", 0.581, 0.8582, 0.3605], ["Al", 0.7492, 0.6727, 0.3651], ["O", 0.5154, 0.8363, 0.5055], ["O", 0.2714, 0.8553, 0.902], ["Al", 0.2015, 0.7064, 0.8814], ["O", 0.0566, 0.4159, 0.5376], ["Sc", 0.0525, 0.787, 0.1676], ["O", 0.9684, 0.5318, 0.8724], ["O", 0.1777, 0.6586, 0.2728], ["O", 0.6381, 0.1904, 0.4569], ["Sc", 0.1957, 0.5074, 0.1347], ["O", 0.3246, 0.8817, 0.6612], ["Sc", 0.1256, 0.5543, 0.4301], ["O", 0.4175, 0.939, 0.0668], ["Al", 0.8079, 0.1911, 0.8016], ["N", 0.7724, 0.6208, 0.9716], ["Al", 0.8039, 0.3172, 0.119], ["Al", 0.0191, 0.283, 0.4604], ["O", 0.551, 0.7867, 0.7442], ["O", 0.686, 0.5641, 0.7294], ["O", 0.2281, 0.8771, 0.188], ["N", 0.0674, 0.1816, 0.3349], ["Al", 0.2503, 0.9476, 0.0308], ["Al", 0.3662, 0.2173, 0.5789], ["O", 0.0024, 0.5951, 0.1253], ["O", 0.531, 0.4452, 0.362], ["O", 0.3859, 0.2588, 0.8574], ["O", 0.9191, 0.6933, 0.3297], ["O", 0.3053, 0.0988, 0.206], ["Al", 0.4994, 0.1555, 0.3844], ["Sc", 0.6165, 0.2078, 0.6294], ["O", 0.6524, 0.233, 0.8081], ["N", 0.439, 0.7777, 0.2774], ["O", 0.008, 0.9187, 0.2936], ["Sc", 0.02, 0.4347, 0.727], ["Sc", 0.6946, 0.7486, 0.8575], ["O", 0.0782, 0.9748, 0.7474], ["Al", 0.565, 0.7129, 0.6044], ["Al", 0.4198, 0.5862, 0.9219], ["Al", 0.067, 0.295, 0.2145], ["N", 0.2633, 0.1628, 0.6893], ["O", 0.33, 0.4505, 0.2508], ["O", 0.9071, 0.1035, 0.8966], ["Sc", 0.2936, 0.5951, 0.6373], ["O", 0.7579, 0.9986, 0.1858], ["O", 0.9443, 0.2429, 0.1203], ["Al", 0.753, 0.8517, 0.118], ["Al", 0.5147, 0.6948, 0.1538], ["O", 0.4965, 0.7057, 0.9921], ["Al", 0.3827, 0.4193, 0.4006], ["Sc", 0.1469, 0.8558, 0.6154], ["O", 0.8969, 0.8193, 0.0623], ["O", 0.741, 0.836, 0.3895], ["O", 0.1164, 0.7096, 0.7271], ["Sc", 0.7886, 0.4717, 0.8595], ["O", 0.8694, 0.7922, 0.7988], ["N", 0.1657, 0.3138, 0.0907], ["O", 0.7803, 0.1148, 0.6653], ["O", 0.2127, 0.4611, 0.7379], ["O", 0.9063, 0.5738, 0.6385], ["O", 0.6747, 0.3936, 0.5849], ["O", 0.5812, 0.1251, 0.0391], ["O", 0.8698, 0.0153, 0.4405], ["Al", 0.4028, 0.8346, 0.8], ["Al", 0.2826, 0.7648, 0.3387], ["Al", 0.3049, 0.2199, 0.0901], ["Al", 0.9029, 0.8564, 0.41], ["O", 0.2802, 0.9303, 0.42], ["O", 0.7472, 0.2248, 0.2323], ["O", 0.2781, 0.4824, 0.4922], ["O", 0.3683, 0.2551, 0.4253], ["N", 0.5333, 0.0121, 0.3001], ["O", 0.47, 0.5844, 0.6121], ["O", 0.6672, 0.885, 0.9811], ["Al", 0.5398, 0.9835, 0.9806], ["Al", 0.552, 0.4616, 0.69], ["O", 0.5344, 0.2465, 0.2517], ["O", 0.4196, 0.3272, 0.0705], ["Al", 0.7657, 0.5299, 0.5764], ["Sc", 0.9728, 0.9205, 0.9033], ["Al", 0.6292, 0.1137, 0.1943], ["Al", 0.9521, 0.7187, 0.6858], ["Sc", 0.8869, 0.0998, 0.282], ["Sc", 0.1659, 0.0279, 0.3014], ["O", 0.8049, 0.4644, 0.1852], ["O", 0.2188, 0.7124, 0.4958]]}, "run_times": ["r²SCAN and HSE06 on the channel's crystal in our DFT code (4 atoms): 11 s on 16 vCPUs (Intel Xeon).", "melt and quench of the insulator on the channel with PET-MAD, 10 runs (298 atoms): 1,016 to 2,719 s each on 16 vCPUs (AMD EPYC, Intel Xeon).", "r²SCAN relaxation of the stack in our DFT code, 10 runs (388 atoms): 263 to 767 s each on 16 vCPUs (AMD EPYC, Intel Xeon).", "melt, quench and vibrations of the glass with PET-MAD, on its energy's gradient, 6 runs (119 atoms): 4,510 to 4,880 s each on 4 vCPUs (Intel Xeon).", "r²SCAN relaxation of the glass in our DFT code, 6 runs (119 atoms): 80 to 255 s each on 16 vCPUs (AMD EPYC).", "levels of the glass in our DFT code, once with HSE06 and twice with dielectric-dependent PBE0, 6 runs (119 atoms): 183 to 265 s each on 16 vCPUs (AMD EPYC)."]}